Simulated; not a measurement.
{"formula": "Rb2CmTe3O12", "space_group": "C2/m", "property": "magnetic ground state among collinear orders", "method": {"name": "r²SCAN", "program": "dft", "known_error": "On compounds of Ce, Yb and the actinides in our tests, it told rightly whether a magnet has a net moment or is an antiferromagnet in 29 of 41, and gave moments to 30 of 43 that have no magnetic order."}, "notes": ["The moments are spins alone, and a site's is that within a sphere whose radius is about 0.4 of its atom's shortest bond.", "A label such as O1 counts that element's sites, in the structure's order.", "The values with spin–orbit coupling rest on a further run, with no atom moved and the spins started along c. All the others leave it out.", "Nearly all the compounds of Cm from which the hull is built are copies of like elements' compounds, so a missing competing phase is likelier than usual.", "A partly filled 5f shell has several states in r²SCAN, and a calculation can end in one that is up to 0.1 eV per atom above the lowest, with another gap and another ranking of the magnetic orders. An order of the 5f electrons can distort a crystal far more here than it really does: in our tests it strained a cubic one by 3.5%.", "The moments on curium are the spins alone, without the orbital moment, which opposes the spin and is usually as large or larger. The real moments on curium, and their order, may be quite different, or they may vanish.", "r²SCAN puts the filled 5f levels of curium too high and the empty ones too low, so the real gap may be much wider than r²SCAN's, as it was by 1.5 to 2 eV in our tests of three dioxides."], "caution": "Some of these results are doubtful; see the notes after them.", "values": {"magnetic_order": "antiferromagnetic", "kind_of_order_is_decided_in_this_method": true, "net_moment_μB_per_formula_unit": 0.0, "site_moments_μB": {"Cm": [5.58, -5.58], "O1": [0.09, -0.09]}, "with_spin_orbit": {"sizes_of_spin_moments_μB": {"Cm": 5.36}}, "without_it_on_the_same_k_points": {"sizes_of_spin_moments_μB": {"Cm": 5.58}}, "list_of_orders_from_another_structure_or_filling": [{"order": "the ground state's order (spins opposed in all of the Cm–Cm pairs at 7.25 Å and none at 7.57 Å)", "energy_meV_per_magnetic_atom": -1.0}, {"order": "spins opposed in half of the Cm–Cm pairs at 7.25 Å and none at 7.57 Å", "energy_meV_per_magnetic_atom": -0.3}, {"order": "parallel spins", "energy_meV_per_magnetic_atom": 0}, {"order": "spins opposed in none of the Cm–Cm pairs at 7.25 Å and all at 7.57 Å", "energy_meV_per_magnetic_atom": 0.1}]}, "structure": {"cell": {"a": 12.527, "b": 7.304, "c": 7.57, "beta": 123.61}, "sites": [["Rb", "4i", 0.3954, 0, 0.1498], ["Cm", "2a", 0, 0, 0], ["Te", "2c", 0, 0, 0.5], ["Te", "4f", 0.25, 0.25, 0.5], ["O", "4i", 0.0687, 0, 0.7949], ["O", "4i", 0.3107, 0, 0.5271], ["O", "8j", 0.1205, 0.1939, 0.5599], ["O", "8j", 0.1323, 0.2237, 0.2075]], "relaxed_in": "r²SCAN", "starting_structure": "a guess, made by putting other elements into another crystal's structure, with its cell estimated from like compounds, by learned potentials and a fit to DFT's volumes"}, "ground_state": {"method": "r²SCAN", "program": "dft", "energy_above_hull_meV_per_atom": 0}, "notes_on_the_results": {"notes": ["By their coarse meshes of k-points, the list's energies can be several meV off.", "The runs in the list of orders had another structure, spin state or filling of the orbitals than the ground state, so their energies don't measure the coupling of its spins.", "The crystal's relaxation began in space group R-3m with 18 atoms in the primitive cell, and didn't keep that symmetry.", "Spins are opposed in all of the Cm–Cm pairs at 7.25 Å and in none at 7.30 Å. The spins form alternating (100) layers, 5.2 Å apart. With its spins parallel, the net moment is 6.00 μB per formula unit, which counts the spin outside the spheres too.", "This is the lowest state found from 11 collinear starts. The list's distances and energies, per Cm, are from rougher runs with fewer k-points, on one structure close to the final one. With the two compared states relaxed and with the full k-points, this state lies 1.0 meV per Cm below parallel spins. The list leaves out further states, from +1.6 up.", "The starting structure's symmetry leaves electrons in a partly filled degenerate level, so strains that split it were tried too, and led to this state.", "Parallel spins gain 84 meV per Cm on leaving the crystal's symmetry, under which the electrons share a degenerate level's orbitals equally. That comes from filling some of those orbitals rather than others, together with the distortion, and mostly from the filling if the atoms hardly move. The comparison of the orders allows for it.", "Spin–orbit coupling, which the search of orders leaves out, splits an f shell's levels by itself, so the real crystal may gain nothing by distorting.", "The ground state's band edges weren't searched for again with spin–orbit coupling, so its gap with that may be too wide."]}}